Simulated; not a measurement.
{"formula": "SrCr10O15", "space_group": "Cmce", "property": "altermagnetism and spin splitting", "method": {"name": "r²SCAN+U (U = 1 eV on Cr)", "program": "dft", "known_error": "Its classing of a given order agreed with a second analysis for all 137 antiferromagnets in our tests, so it is as sure as the calculated order and structure."}, "notes": ["These values belong to the calculated collinear order, which may well not be the real one, and another order would have others.", "The remaining notes are on the crystal's structure and ground state.", "In our tests on oxides, the gap in r²SCAN with a U missed measured ones by 0.5 eV on average, and was about as often too wide as too narrow.", "r²SCAN+U can choose the wrong magnetic order, or give one to a crystal that really has none."], "caution": "The crystal's structure or ground state is in some doubt; see the notes after the results.", "structure": {"cell": {"a": 11.47, "b": 10.147, "c": 9.369}, "sites": [["Sr", "4a", 0, 0, 0], ["Cr", "8f", 0, 0.1844, 0.3655], ["Cr", "16g", 0.1262, 0.0824, 0.6444], ["Cr", "16g", 0.2452, 0.1644, 0.1161], ["O", "4b", 0.5, 0, 0], ["O", "8d", 0.2533, 0, 0], ["O", "8e", 0.25, 0.3166, 0.25], ["O", "8f", 0, 0.1409, 0.7666], ["O", "16g", 0.1284, 0.2365, 0.5055], ["O", "16g", 0.1299, 0.0922, 0.2562]], "relaxed_in": "r²SCAN+U (U = 1 eV on Cr)", "starting_structure": "a measured one from the Crystallography Open Database"}, "values": {"is_altermagnet": false, "largest_spin_moment_within_a_sphere_μB": 2.76, "best_other_order_less_best_altermagnet_meV_per_magnetic_atom": -6.8}, "ground_state": {"method": "r²SCAN+U", "program": "dft", "energy_above_hull_meV_per_atom": 65, "magnetic_order": "antiferromagnetic"}, "notes_on_the_results": {"notes": ["In the calculated order, spins are opposed in all of the Cr3–Cr3 pairs at 2.51 Å and in all at 2.79 Å. An element's sites are numbered as they come in the structure. The real crystal's pattern can be another.", "It isn't an altermagnet, since a translation takes one spin's atoms to the other's, which makes the two spins' bands the same at every k-point. Of the orders that were searched, the best altermagnet lies 6.8 meV per Cr higher.", "The remaining notes are on the crystal's structure and ground state.", "The lowest calculated mixture of competing phases rests on the fitted energy of Cr, with which that metal's compounds are usually off by 0.1 eV for each of its atoms, and seldom by over 0.3. Alloys and other metal-rich compounds of Cr are left out in r²SCAN+U, and one of them might lower the mixture.", "In its magnetic order, a distortion strains the crystal by up to 0.4% and shifts atoms by up to 0.06 Å, which is averaged out in the structure that is given."]}}